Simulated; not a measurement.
{"case": "S in place of As at the interface of In₀.₅Al₀.₅As on In₀.₅Ga₀.₅As(001)", "method": "The results below are calculated by density functional theory, and not measured. Each follows the name of its functional. The learned potential PET-MAD relaxed 72 starting structures. From its lowest and displacements of the best, r²SCAN in our DFT code (PAW, 500 eV, Gaussian smearing of 0.1 eV) relaxed 18 to 0.02 eV/Å on a shifted 3×3 k-mesh, and gave the listed sites' values on 7×7. The cell keeps the clean superlattice's size. HSE06, also in our DFT code, ran on the whole cell at r²SCAN's structures. Its value is its difference from r²SCAN on 2×2, added to r²SCAN's. Taking that on 2×2 with another shift instead moves the energies and shifts that are given by up to 0.01 eV. Band edges are the bulk crystal's in the same functional, placed in the cell by the potential at its atoms. For the lower density, only each region's lowest site, and any undistorted rival of a distorted one, were relaxed again by r²SCAN in a wider cell, with spin where they had it and values on 4×4. The meshes leave a change of under about 0.03 eV between the densities unresolved. A site has spin only where a moment is given. Nothing has spin–orbit coupling.", "check_against_measurements": "Eight partition energies, of B, P and As between Si or Ge and SiGe and of Be and Zn at junctions on GaAs and InP, were compared with values worked out from measured concentrations, after scaling to the measured alloy where that differed. r²SCAN had the preferred side right in all eight and missed them by 0.05 eV (root mean square), and HSE06 by 0.07 eV, against 0.12 eV for guessing no preference. Arsenic was tested only against Ge, and the values on Si are means over two ordered alloys, of which that with 25% Ge gave P no preference. No measurement tested the segregation energies to the interface itself, the shifts, the offsets, any interstitial, any other dopant or host, or any other sort of junction.", "numerical_checks": "In 13 cases at such junctions, r²SCAN single points in VASP came within 0.02 eV of our DFT code's for one segregation energy each and any shift, and a finer k-mesh moved those by up to 0.02 eV. A longer search found no lower site for that energy. In eight more, with Li, Na, Cu, Br, Tl, Pb, Sc and Cd, r²SCAN in VASP came within 0.03 eV.", "limits": "This is one ordered interface at 0 K, with one dopant atom in each cell. It has no steps, dislocations, vacancies, clusters or second phases, which can dominate a real sample, and nothing tests whether so much of the dopant would dissolve.", "interface": "Calculated figures here are r²SCAN's, unless another method is named. The cell is a coherent (001) superlattice of 29 Å of In₀.₅Ga₀.₅As and 29 Å of In₀.₅Al₀.₅As, in the zinc-blende structure, at r²SCAN's lattice constant of In₀.₅Ga₀.₅As (a = 5.890 Å). The In₀.₅Al₀.₅As is stretched by 0.1% in the plane. The In₀.₅Ga₀.₅As is an ordered stand-in for the random alloy, in which every As has two In and two Ga neighbours. Its cations have the CuAu order, along an axis in the interface's plane. The In₀.₅Al₀.₅As is an ordered stand-in for the random alloy, in which every As has two In and two Al neighbours. Its cations have the CuAu order, along an axis in the interface's plane. The two crystals share a plane of As at each interface, which is counted with the crystal below it. The atoms and the period were relaxed in r²SCAN from the ideal lattice's sites. No intermixed or stepped interface was tried, and there are no dislocations.", "definitions": "The segregation energy is that of the cell with S on the lowest site found at the interface, less that with it on the lowest found in one side's interior, both in place of As. It is negative where the dopant prefers the interface, which reaches from about 3.7 Å under the boundary to 3.7 Å over it. The boundary is the height at which In₀.₅Ga₀.₅As, below, meets In₀.₅Al₀.₅As. The energies in sites count from that lowest site at the interface. Every cell is neutral and has one dopant, so in an interior too the dopants form a sheet. Its carriers can pass to the other side, 1 to 2 nm away, so that reference isn't a bulk crystal's at a set Fermi level. The shift is the rise that the dopant gives to the bands of In₀.₅Al₀.₅As against those of In₀.₅Ga₀.₅As, from the electrostatic potential at each side's deep atoms, followed along its slope to the boundary. Only one of the cell's two interfaces is doped. An offset is the edge of In₀.₅Al₀.₅As less that of In₀.₅Ga₀.₅As. It wasn't tried in place of In, Ga or Al or as an interstitial, where it may lie lower.", "dopant_density_in_1e14_per_cm2": 1.44, "segregation_energy_eV": {"from the interior of In₀.₅Ga₀.₅As": {"r2SCAN": 0.02, "HSE06": 0.02}, "from the interior of In₀.₅Al₀.₅As": {"r2SCAN": -0.06, "HSE06": -0.04}}, "band_offset_shift_eV": {"r2SCAN": null, "HSE06": null}, "lowest_site_at_the_interface": {"relaxed_in": "r2SCAN", "place": "the first atomic layer of In₀.₅Ga₀.₅As", "sort": "in place of As", "height_over_the_boundary_A": 0.1, "neighbours": "1 Al at 2.36 Å, 2 In at 2.63 to 2.65 Å and 1 Ga at 2.64 Å", "replaces_atom": 77}, "partition_energy_eV": {"inside In₀.₅Al₀.₅As less inside In₀.₅Ga₀.₅As": {"r2SCAN": 0.08, "HSE06": 0.06}}, "band_offsets_eV": {"r2SCAN": {"clean": {"valence": -0.21, "conduction": 0.67}}, "HSE06": {"clean": {"valence": -0.21, "conduction": 0.61}}}, "at_a_lower_density_in_r2SCAN": {"dopant_density_in_1e14_per_cm2": 0.72, "segregation_energy_eV": {"from the interior of In₀.₅Ga₀.₅As": 0.02, "from the interior of In₀.₅Al₀.₅As": -0.07}, "band_offset_shift_eV": null, "neighbours_at_the_interface": "1 Al at 2.38 Å, 1 Ga at 2.61 Å and 2 In at 2.65 to 2.66 Å"}, "sites": [{"relaxed_in": "r2SCAN", "place": "the interior of In₀.₅Ga₀.₅As", "sort": "in place of As", "height_over_the_boundary_A": -14.7, "neighbours": "2 Ga at 2.51 Å and 2 In at 2.63 Å", "replaces_atom": 37, "counts_as_the_interface": false, "energy_eV": {"r2SCAN": -0.02, "HSE06": -0.02}}, {"relaxed_in": "r2SCAN", "place": "the seventh atomic layer of In₀.₅Ga₀.₅As", "sort": "in place of As", "height_over_the_boundary_A": -8.8, "neighbours": "2 Ga at 2.51 Å and 2 In at 2.63 Å", "replaces_atom": 53, "counts_as_the_interface": false, "energy_eV": {"r2SCAN": -0.01}}, {"relaxed_in": "r2SCAN", "place": "the third atomic layer of In₀.₅Ga₀.₅As", "sort": "in place of As", "height_over_the_boundary_A": -2.9, "neighbours": "2 Ga at 2.50 to 2.53 Å and 2 In at 2.62 to 2.63 Å", "replaces_atom": 69, "counts_as_the_interface": true, "energy_eV": {"r2SCAN": 0.04}, "band_offset_shift_eV": {"r2SCAN": null}}, {"relaxed_in": "r2SCAN", "place": "the first atomic layer of In₀.₅Ga₀.₅As", "sort": "in place of As", "height_over_the_boundary_A": 0.1, "neighbours": "1 Al at 2.36 Å, 2 In at 2.63 to 2.65 Å and 1 Ga at 2.64 Å", "replaces_atom": 77, "counts_as_the_interface": true, "energy_eV": {"r2SCAN": 0.0, "HSE06": 0.0}, "band_offset_shift_eV": {"r2SCAN": null, "HSE06": null}}, {"relaxed_in": "r2SCAN", "place": "the second atomic layer of In₀.₅Al₀.₅As", "sort": "in place of As", "height_over_the_boundary_A": 3.0, "neighbours": "2 Al at 2.41 to 2.43 Å and 2 In at 2.70 to 2.71 Å", "replaces_atom": 85, "counts_as_the_interface": true, "energy_eV": {"r2SCAN": 0.01, "HSE06": -0.01}, "band_offset_shift_eV": {"r2SCAN": null, "HSE06": null}}, {"relaxed_in": "r2SCAN", "place": "the interior of In₀.₅Al₀.₅As", "sort": "in place of As", "height_over_the_boundary_A": 14.7, "neighbours": "2 Al at 2.41 Å and 2 In at 2.71 Å", "replaces_atom": 117, "counts_as_the_interface": false, "energy_eV": {"r2SCAN": 0.06, "HSE06": 0.04}}], "change_in_an_electrons_potential_energy": {"about": "In r²SCAN, with the dopant on that lowest site: the median over the other atoms in slices of 4 Å, against the deep atoms of In₀.₅Ga₀.₅As.", "height_over_the_boundary_A": [-26, -22, -18, -14, -10, -6, -2, 2, 6, 10, 14, 18, 22, 26, 29], "eV": [0.0, 0.02, 0.03, 0.01, -0.04, -0.15, -0.32, -0.41, -0.35, -0.27, -0.21, -0.16, -0.1, -0.05, -0.02]}, "why_null": ["For r²SCAN's shift, HSE06's shift, the lower density's shift and a shift in sites: the doped cell has a partly filled band or bent bands, so that the shift depends on where it's read."], "structures": {"about": "Cartesian positions in Å, both relaxed in r²SCAN. The doped one has the lowest site at the interface, and began from PET-MAD's relaxed structure. Atoms count from 1.", "cell": [[8.3297, 0.0, 0.0], [0.0, 8.3297, 0.0], [0.0, 0.0, 58.8056]], "boundary_z": 28.64, "clean": ["In -0.001 0.000 0.704", "In 4.164 4.165 0.704", "Ga 4.164 0.000 0.711", "Ga -0.001 4.165 0.711", "As 2.163 -0.084 2.178", "As 6.328 4.081 2.178", "As 6.165 0.085 2.178", "As 2.000 4.249 2.178", "In 2.082 2.082 3.646", "In 6.247 6.247 3.646", "Ga 2.082 6.247 3.648", "Ga 6.247 2.082 3.648", "As 4.247 1.999 5.118", "As 0.082 6.164 5.118", "As 4.082 6.330 5.118", "As -0.083 2.166 5.118", "In -0.001 0.000 6.588", "In 4.164 4.165 6.588", "Ga 4.164 0.000 6.588", "Ga -0.001 4.165 6.588", "As 2.165 -0.083 8.059", "As 6.330 4.082 8.059", "As 6.164 0.083 8.059", "As 1.999 4.248 8.059", "In 2.082 2.082 9.529", "In 6.247 6.247 9.529", "Ga 2.082 6.247 9.529", "Ga 6.247 2.082 9.529", "As 4.247 1.999 11.000", "As 0.082 6.164 11.000", "As 4.081 6.330 11.000", "As -0.084 2.165 11.000", "In 0.000 0.000 12.470", "In 4.164 4.165 12.470", "Ga 4.164 0.000 12.470", "Ga -0.001 4.165 12.470", "As 2.165 -0.083 13.941", "As 6.330 4.082 13.941", "As 6.164 0.083 13.941", "As 1.999 4.248 13.941", "In 2.082 2.082 15.411", "In 6.247 6.247 15.411", "Ga 2.082 6.247 15.411", "Ga 6.247 2.082 15.411", "As 4.247 1.999 16.882", "As 0.082 6.164 16.882", "As 4.081 6.330 16.882", "As -0.084 2.165 16.882", "In -0.001 0.000 18.353", "In 4.164 4.165 18.353", "Ga 4.164 0.000 18.352", "Ga -0.001 4.165 18.352", "As 2.165 -0.083 19.823", "As 6.330 4.082 19.823", "As 6.164 0.083 19.823", "As 1.999 4.248 19.823", "In 2.082 2.083 21.294", "In 6.247 6.247 21.294", "Ga 2.082 6.247 21.293", "Ga 6.247 2.082 21.293", "As 4.248 2.000 22.764", "As 0.083 6.165 22.764", "As 4.081 6.330 22.764", "As -0.084 2.165 22.764", "In -0.001 0.000 24.235", "In 4.164 4.165 24.235", "Ga 4.164 0.000 24.233", "Ga -0.001 4.165 24.233", "As 2.166 -0.081 25.704", "As 6.331 4.083 25.704", "As 6.162 0.082 25.704", "As 1.997 4.246 25.704", "In 2.082 2.083 27.178", "In 6.247 6.247 27.178", "Ga 2.082 6.247 27.171", "Ga 6.247 2.082 27.170", "As 4.251 1.997 28.646", "As 0.086 6.162 28.646", "As 4.077 6.333 28.646", "As -0.088 2.168 28.646", "In -0.001 0.000 30.116", "In 4.164 4.165 30.116", "Al 4.164 0.000 30.113", "Al -0.001 4.165 30.113", "As 2.172 -0.088 31.584", "As 6.337 4.077 31.584", "As 6.156 0.088 31.584", "As 1.992 4.253 31.585", "In 2.082 2.082 33.056", "In 6.247 6.247 33.056", "Al 2.082 6.247 33.054", "Al 6.247 2.082 33.054", "As 4.254 1.994 34.525", "As 0.089 6.158 34.525", "As 4.074 6.337 34.525", "As -0.091 2.172 34.525", "In -0.001 0.000 35.995", "In 4.164 4.165 35.995", "Al 4.164 0.000 35.994", "Al -0.001 4.165 35.994", "As 2.171 -0.089 37.464", "As 6.336 4.076 37.464", "As 6.157 0.089 37.465", "As 1.992 4.254 37.465", "In 2.082 2.083 38.934", "In 6.247 6.247 38.934", "Al 2.082 6.248 38.934", "Al 6.247 2.083 38.934", "As 4.254 1.994 40.404", "As 0.089 6.158 40.404", "As 4.075 6.337 40.404", "As -0.090 2.172 40.404", "In -0.001 0.000 41.874", "In 4.164 4.165 41.874", "Al 4.164 0.000 41.874", "Al -0.001 4.165 41.874", "As 2.171 -0.089 43.344", "As 6.336 4.076 43.344", "As 6.157 0.090 43.344", "As 1.993 4.254 43.344", "In 2.082 2.083 44.813", "In 6.247 6.248 44.813", "Al 2.082 6.248 44.814", "Al 6.247 2.083 44.814", "As 4.253 1.993 46.283", "As 0.089 6.158 46.283", "As 4.075 6.337 46.283", "As -0.090 2.172 46.283", "In -0.001 0.000 47.753", "In 4.164 4.165 47.753", "Al 4.164 0.000 47.753", "Al -0.001 4.165 47.753", "As 2.171 -0.089 49.223", "As 6.336 4.076 49.223", "As 6.158 0.090 49.223", "As 1.993 4.255 49.223", "In 2.082 2.083 50.692", "In 6.247 6.248 50.692", "Al 2.082 6.248 50.693", "Al 6.247 2.083 50.693", "As 4.253 1.993 52.163", "As 0.088 6.158 52.163", "As 4.075 6.337 52.163", "As -0.090 2.172 52.163", "In -0.001 0.000 53.631", "In 4.164 4.165 53.631", "Al 4.164 0.000 53.634", "Al -0.001 4.165 53.634", "As 2.170 -0.090 55.103", "As 6.334 4.075 55.103", "As 6.159 0.090 55.103", "As 1.994 4.255 55.103", "In 2.082 2.083 56.571", "In 6.247 6.248 56.571", "Al 2.082 6.248 56.575", "Al 6.247 2.083 56.575", "As 4.250 1.996 58.042", "As 0.085 6.160 58.042", "As 4.079 6.334 58.042", "As -0.086 2.170 58.042"], "doped": ["In -0.063 0.011 0.677", "In 4.101 4.176 0.678", "Ga 4.101 0.011 0.684", "Ga -0.064 4.176 0.684", "As 2.102 -0.071 2.149", "As 6.267 4.094 2.148", "As 6.103 0.097 2.148", "As 1.938 4.262 2.149", "In 2.023 2.096 3.618", "In 6.188 6.261 3.618", "Ga 2.022 6.261 3.620", "Ga 6.187 2.097 3.619", "As 4.189 2.016 5.086", "As 0.024 6.181 5.087", "As 4.023 6.347 5.087", "As -0.142 2.182 5.087", "In -0.056 0.017 6.558", "In 4.110 4.182 6.558", "Ga 4.109 0.018 6.557", "Ga -0.057 4.182 6.558", "As 2.112 -0.062 8.025", "As 6.275 4.101 8.028", "As 6.109 0.103 8.027", "As 1.944 4.267 8.025", "In 2.031 2.103 9.497", "In 6.196 6.268 9.498", "Ga 2.032 6.269 9.494", "Ga 6.195 2.102 9.499", "As 4.196 2.022 10.968", "As 0.035 6.190 10.962", "As 4.029 6.353 10.965", "As -0.133 2.188 10.967", "In -0.045 0.023 12.437", "In 4.117 4.189 12.438", "Ga 4.116 0.022 12.438", "Ga -0.045 4.192 12.433", "As 2.119 -0.057 13.911", "As 6.288 4.113 13.899", "As 6.118 0.107 13.903", "As 1.952 4.275 13.907", "In 2.040 2.111 15.380", "In 6.203 6.273 15.378", "Ga 2.039 6.273 15.382", "Ga 6.208 2.113 15.364", "As 4.217 2.038 16.834", "As 0.037 6.191 16.852", "As 4.041 6.359 16.851", "As -0.130 2.192 16.844", "In -0.041 0.031 18.319", "In 4.128 4.191 18.320", "Ga 4.134 0.043 18.304", "Ga -0.044 4.188 18.318", "As 2.138 -0.039 19.769", "As 6.291 4.114 19.802", "As 6.123 0.111 19.794", "As 1.957 4.273 19.782", "In 2.030 2.111 21.257", "In 6.223 6.282 21.278", "Ga 2.047 6.292 21.228", "Ga 6.208 2.109 21.265", "As 4.198 2.025 22.734", "As 0.078 6.215 22.726", "As 4.034 6.355 22.725", "As -0.126 2.195 22.750", "In -0.050 0.034 24.222", "In 4.128 4.193 24.198", "Ga 4.121 0.019 24.189", "Ga -0.036 4.213 24.195", "As 2.132 -0.063 25.703", "As 6.292 4.104 25.669", "As 6.095 0.101 25.686", "As 1.970 4.253 25.700", "In 1.980 2.090 27.174", "In 6.185 6.258 27.134", "Ga 2.015 6.255 27.151", "Ga 6.173 2.113 27.143", "S 4.093 1.935 28.760", "As 0.012 6.167 28.624", "As 4.010 6.338 28.623", "As -0.168 2.174 28.647", "In -0.096 -0.004 30.098", "In 4.047 4.182 30.132", "Al 4.029 0.004 30.120", "Al -0.083 4.173 30.085", "As 2.057 -0.109 31.592", "As 6.241 4.049 31.549", "As 6.046 0.089 31.551", "As 1.881 4.237 31.589", "In 1.982 2.062 33.058", "In 6.130 6.237 33.019", "Al 1.977 6.233 33.063", "Al 6.145 2.066 33.042", "As 4.158 1.986 34.515", "As -0.032 6.138 34.505", "As 3.978 6.326 34.514", "As -0.195 2.157 34.513", "In -0.105 -0.019 35.981", "In 4.069 4.157 35.989", "Al 4.070 -0.010 35.984", "Al -0.108 4.152 35.984", "As 2.072 -0.099 37.444", "As 6.238 4.064 37.457", "As 6.059 0.080 37.454", "As 1.891 4.245 37.446", "In 1.986 2.073 38.918", "In 6.153 6.238 38.925", "Al 1.987 6.239 38.917", "Al 6.151 2.072 38.926", "As 4.157 1.986 40.388", "As -0.002 6.152 40.388", "As 3.979 6.329 40.387", "As -0.183 2.164 40.389", "In -0.089 -0.006 41.861", "In 4.073 4.158 41.860", "Al 4.073 -0.007 41.858", "Al -0.090 4.159 41.858", "As 2.083 -0.093 43.327", "As 6.247 4.072 43.325", "As 6.068 0.084 43.325", "As 1.903 4.250 43.327", "In 1.997 2.079 44.798", "In 6.162 6.244 44.797", "Al 1.997 6.244 44.797", "Al 6.161 2.079 44.795", "As 4.170 1.992 46.264", "As 0.005 6.157 46.264", "As 3.991 6.335 46.264", "As -0.175 2.170 46.263", "In -0.081 -0.001 47.735", "In 4.084 4.164 47.735", "Al 4.084 -0.001 47.734", "Al -0.081 4.164 47.733", "As 2.092 -0.087 49.201", "As 6.257 4.078 49.202", "As 6.078 0.091 49.201", "As 1.913 4.255 49.201", "In 2.006 2.085 50.672", "In 6.171 6.250 50.673", "Al 2.006 6.249 50.671", "Al 6.171 2.085 50.672", "As 4.179 1.997 52.139", "As 0.014 6.163 52.139", "As 4.000 6.341 52.139", "As -0.165 2.176 52.139", "In -0.072 0.005 53.609", "In 4.093 4.170 53.609", "Al 4.093 0.005 53.610", "Al -0.072 4.170 53.610", "As 2.100 -0.082 55.077", "As 6.264 4.083 55.077", "As 6.088 0.097 55.077", "As 1.923 4.262 55.077", "In 2.015 2.090 56.547", "In 6.180 6.255 56.547", "Al 2.015 6.255 56.549", "Al 6.179 2.090 56.549", "As 4.184 2.006 58.014", "As 0.019 6.171 58.014", "As 4.012 6.344 58.014", "As -0.153 2.180 58.014"]}, "run_times": ["r²SCAN relaxation in our DFT code, 19 runs (160 atoms): 379 to 1,286 s each on 16 vCPUs (AMD EPYC).", "search of the dopant's sites with the learned potential PET-MAD (160 atoms): 112 s on 16 vCPUs (Intel Xeon).", "r²SCAN single point in our DFT code, 13 runs (160 atoms): 237 to 542 s each on 32 vCPUs (AMD EPYC).", "HSE06 single point in our DFT code, 10 runs (160 atoms): 187 to 313 s each on 32 vCPUs (AMD EPYC).", "r²SCAN single point in our DFT code, 10 runs (160 atoms): 100 to 157 s each on 16 vCPUs (AMD EPYC).", "r²SCAN relaxation in our DFT code, 4 runs (320 atoms): 137 to 385 s each on 32 vCPUs (AMD EPYC).", "r²SCAN single point in our DFT code, 4 runs (320 atoms): 244 to 1,045 s each on 60 vCPUs (AMD EPYC, Intel Xeon).", "r²SCAN band edges of a bulk crystal in our DFT code, 4 runs (8 atoms): 7 to 19 s each on 16 vCPUs (AMD EPYC).", "HSE06 band edges of a bulk crystal in our DFT code, 2 runs (8 atoms): 29 to 33 s each on 16 vCPUs (AMD EPYC)."]}